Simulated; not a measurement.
{"material": "amorphous SiO₂/largely crystalline HfO₂ with an oxide layer of 75% W and 25% Lu", "family": "dipole layers between amorphous silica and largely crystalline hafnia", "design": {"dopant": "Lu", "codopant": "W", "share": 75}, "added_cations_1e14_per_cm2": {"Lu": 1.81, "W": 5.44}, "method": "Learned potentials made this structure. NEP89 quenched the two films, and PET-MAD relaxed them, and then, with every mass set to 25 u, melted the middle of the stack at 5000 K, held it at 3200 K for 4.5 ps, cooled it to 1400 K in 9 ps and then to 100 K, and relaxed it. r²SCAN at 500 eV (PAW, Γ point, dipole correction) then relaxed it for up to 12 steps, towards 0.12 eV/Å. Atoms tagged 0 stayed where the potentials put them, and those tagged 2 moved as one body. The undoped stacks' and crystalline oxides' values were calculated beforehand in the DFT code, with the same PAW files. A threshold shift is the vacuum step of a blank, which is the same stack with a layer of HfO₂, less this stack's.", "check_against_measurements": "This method missed its check: for six elements, differences between mean shifts were 0.32 V off, where 0.25 was allowed and predicting no change gives 0.44. That supports a large change's direction, and not its size. The other quantities are unchecked. No measured shift was compared for Lu. No measured shift was compared for W.", "limits": "There is no silicon channel, gate metal or fixed charge, and the layer was put at the interface by hand. The potentials have no explicit long-range electrostatics. PET-MAD's energies favour large dipoles more than r²SCAN's do, so it probably exaggerates differences between layers. The slab's free faces can set its gap. The melt's height is fixed by an assumed volume for each oxide, which the added thickness mostly repeats.", "note": "This is one small glass. Its step scatters from glass to glass by 0.6 to 1.2 V, depending on the layer, so only the mean of many is a prediction. A state's shares are as the DFT code divides it among the atoms, and another division would give other shares.", "zero_of_the_shifts": "The blank only adds HfO₂ to HfO₂, which should shift nothing, yet its vacuum step lies 0.26 ± 0.05 V from that of the stack with no layer, for an unknown cause. So the zero of these shifts is unsure by about that much, and those from the blank were mostly more negative than the measured ones. This layer's mean shift is negative from the blank and positive from the stack with no layer, so the calculation doesn't show which way it moves a threshold.", "threshold_shift_of_all_cells_V": {"mean": -0.038, "standard_error": 0.074, "cells": 126, "mean_from_the_stack_with_no_layer": 0.243}, "r2SCAN": {"vacuum_step_hafnia_less_silica_eV": -1.365, "slab_gap_eV": 3.256, "highest_filled_state_shares": {"O": 0.89, "Si": 0.0, "Hf": 0.03, "Lu": 0.07, "W": 0.0}, "lowest_empty_state_shares": {"O": 0.38, "Si": 0.0, "Hf": 0.07, "Lu": 0.0, "W": 0.56}, "threshold_shift_V": -0.261, "largest_force_left_eV_per_angstrom": 0.086, "dopants": {"Lu": {"effective_coordination_number": 6.66, "oxygen_bond_angstrom": 2.254, "share_of_its_oxygens_on_Si": 0.0, "share_of_its_oxygens_on_Hf": 0.92}, "W": {"effective_coordination_number": 4.74, "oxygen_bond_angstrom": 1.846, "share_of_its_oxygens_on_Si": 0.11, "share_of_its_oxygens_on_Hf": 0.68}}, "Si_O_Si_bridges": 46, "oxygens_on_one_Si": 4, "O_O_bonds": 0}, "structure_from_the_learned_potentials": {"cell_angstrom": [10.5, 10.5, 30.0], "elements": "O Si O O O O O O O O O O O Si Si Si O O Si Si O O O O Si Si O Si Si O Si O Si O O O O Si O Si Si O O O Si O O O O O Si O O O O O O O Si O Si O Si O O Si Si Si Si O O O O Hf O O O Hf O O O Hf O O Hf O O Hf Hf O O Hf O O O O Hf O O O O Hf Hf O Hf O Hf Hf O Hf O O O Hf O O Hf O O Hf O O O Hf Hf O Hf O O O O Hf Hf O O Hf O O O O O Hf O O O O O O O O Lu O W O O O O W O O O W O O W Lu O O W O O O W", "tags": "10011000111011110011001000001110011011000111110101101001111000011100110012112122211122112221111112212122222121121222112122112111221221122111222111111111111111111111111111111", "positions_angstrom": [[7.922, 8.868, 11.912], [8.002, 7.991, 5.892], [7.133, 3.147, 7.263], [7.9, 6.628, 9.365], [1.721, 6.218, 10.528], [8.863, 3.274, 5.355], [6.727, 7.056, 5.506], [1.797, 2.548, 8.342], [9.995, 7.035, 11.857], [9.276, 2.189, 15.832], [3.048, 3.443, 12.848], [3.029, 1.208, 6.428], [2.032, 7.591, 12.498], [6.934, 10.089, 11.368], [9.009, 2.063, 11.545], [2.019, 4.222, 13.829], [7.755, 9.486, 5.23], [6.931, 1.698, 5.006], [3.773, 3.048, 11.465], [3.959, 10.456, 11.719], [6.109, 5.636, 7.638], [7.339, 0.576, 7.367], [0.62, 4.309, 9.423], [2.779, 5.827, 8.244], [5.842, 5.8, 6.051], [6.678, 1.872, 8.133], [9.803, 2.257, 7.811], [6.895, 0.259, 5.808], [4.921, 9.09, 9.33], [1.046, 5.157, 12.915], [1.029, 6.447, 11.951], [10.271, 7.116, 8.023], [10.006, 3.238, 6.492], [3.573, 1.45, 11.196], [3.178, 3.996, 10.267], [5.298, 10.439, 5.81], [6.22, 4.989, 10.143], [6.65, 3.544, 10.739], [10.113, 4.796, 6.938], [2.876, 5.554, 6.644], [8.895, 7.682, 8.682], [6.845, 2.353, 9.639], [8.102, 3.435, 11.493], [6.33, 9.811, 9.846], [9.474, 8.542, 11.449], [0.175, 9.486, 12.102], [8.03, 8.326, 7.477], [5.802, 9.24, 15.347], [1.516, 6.285, 6.059], [5.54, 10.364, 12.218], [1.536, 9.043, 12.94], [4.183, 9.732, 7.976], [8.011, 0.802, 11.382], [0.881, 2.665, 5.843], [4.234, 6.1, 5.92], [9.424, 8.702, 9.83], [2.78, 10.079, 12.808], [3.838, 9.372, 10.511], [2.11, 5.024, 9.545], [3.01, 3.944, 6.451], [10.464, 6.344, 6.599], [6.355, 4.455, 5.236], [4.367, 0.51, 7.014], [10.259, 4.431, 17.915], [10.175, 2.06, 10.38], [6.348, 6.227, 9.111], [2.219, 2.569, 6.762], [7.271, 3.165, 5.65], [0.312, 2.748, 9.05], [5.318, 7.499, 9.259], [9.401, 7.14, 5.593], [5.075, 1.674, 7.916], [0.567, 4.963, 20.511], [9.108, 10.175, 24.566], [4.074, 4.606, 17.807], [8.947, 9.875, 19.315], [5.608, 8.711, 23.172], [0.21, 3.234, 19.421], [2.108, 0.934, 22.986], [2.109, 3.46, 23.174], [7.359, 0.968, 24.942], [9.281, 6.122, 20.86], [1.065, 3.122, 14.551], [0.428, 10.173, 20.992], [7.357, 7.593, 23.462], [3.856, 6.219, 24.933], [6.755, 1.43, 16.545], [4.067, 3.401, 19.372], [2.108, 10.176, 24.567], [3.859, 9.027, 24.993], [9.106, 0.929, 22.983], [5.571, 0.7, 20.862], [7.247, 9.951, 21.139], [4.037, 2.145, 21.304], [5.775, 2.098, 19.209], [3.648, 4.987, 20.572], [7.364, 8.596, 19.535], [3.858, 0.969, 24.937], [2.108, 8.709, 23.175], [2.842, 5.072, 14.928], [5.609, 6.185, 22.981], [2.095, 6.263, 20.832], [3.858, 2.344, 23.466], [9.108, 3.454, 23.177], [5.608, 4.928, 24.562], [7.355, 3.779, 24.992], [3.857, 7.595, 23.464], [9.056, 5.282, 16.668], [7.357, 9.027, 24.989], [5.427, 6.161, 20.873], [7.378, 7.07, 21.272], [0.359, 3.776, 24.992], [7.318, 2.064, 21.262], [5.609, 10.178, 24.566], [9.11, 8.706, 23.174], [0.355, 6.217, 24.942], [9.067, 0.636, 20.873], [2.074, 7.456, 19.254], [9.112, 6.178, 22.981], [2.093, 0.9, 20.869], [2.102, 6.183, 22.983], [3.859, 3.778, 24.992], [6.029, 4.4, 20.038], [4.441, 5.308, 16.036], [0.358, 7.589, 23.467], [7.519, 6.446, 16.989], [5.711, 10.343, 17.058], [0.818, 1.77, 17.907], [0.359, 9.026, 24.994], [7.358, 6.22, 24.934], [3.691, 9.947, 17.175], [2.108, 4.927, 24.565], [7.357, 2.341, 23.468], [0.344, 7.4, 21.35], [3.752, 10.161, 20.874], [0.358, 2.341, 23.466], [5.608, 3.461, 23.172], [9.806, 10.376, 14.733], [8.922, 2.03, 19.291], [1.995, 10.302, 18.947], [5.611, 0.935, 22.985], [9.108, 4.926, 24.566], [0.356, 0.966, 24.938], [8.563, 4.34, 20.261], [1.09, 8.72, 14.485], [7.551, 3.741, 17.739], [8.249, 4.312, 15.151], [7.106, 2.08, 13.887], [10.455, 9.077, 17.115], [3.511, 2.023, 17.553], [0.276, 8.755, 19.366], [3.827, 7.402, 21.37], [2.24, 0.83, 17.319], [4.854, 7.187, 16.829], [5.542, 3.699, 15.474], [10.277, 6.677, 15.825], [9.06, 7.28, 19.282], [10.433, 1.574, 14.704], [5.59, 7.444, 19.423], [8.306, 8.236, 15.143], [9.829, 1.927, 12.97], [7.123, 2.845, 15.401], [7.017, 8.862, 17.476], [5.944, 6.333, 14.765], [10.054, 8.475, 15.525], [3.804, 8.747, 19.233], [0.202, 2.142, 21.292], [5.666, 10.051, 19.108], [6.432, 7.605, 15.935], [2.174, 2.696, 19.745], [5.375, 3.211, 11.669], [1.555, 0.821, 15.585], [7.377, 3.171, 19.42]]}, "structure_after_r2SCAN": {"cell_angstrom": [10.5, 10.5, 30.0], "elements": "O Si O O O O O O O O O O O Si Si Si O O Si Si O O O O Si Si O Si Si O Si O Si O O O O Si O Si Si O O O Si O O O O O Si O O O O O O O Si O Si O Si O O Si Si Si Si O O O O Hf O O O Hf O O O Hf O O Hf O O Hf Hf O O Hf O O O O Hf O O O O Hf Hf O Hf O Hf Hf O Hf O O O Hf O O Hf O O Hf O O O Hf Hf O Hf O O O O Hf Hf O O Hf O O O O O Hf O O O O O O O O Lu O W O O O O W O O O W O O W Lu O O W O O O W", "tags": "10011000111011110011001000001110011011000111110101101001111000011100110012112122211122112221111112212122222121121222112122112111221221122111222111111111111111111111111111111", "positions_angstrom": [[7.891, 9.009, 11.874], [8.002, 7.991, 5.892], [7.133, 3.147, 7.263], [7.895, 6.632, 9.368], [1.674, 6.398, 10.456], [8.863, 3.274, 5.355], [6.727, 7.056, 5.506], [1.797, 2.548, 8.342], [9.933, 7.178, 11.788], [9.027, 2.625, 15.77], [3.003, 3.545, 12.921], [3.029, 1.208, 6.428], [1.904, 7.747, 12.559], [6.901, 10.237, 11.376], [8.959, 2.244, 11.506], [1.967, 4.473, 13.771], [7.755, 9.486, 5.23], [6.931, 1.698, 5.006], [3.716, 3.153, 11.519], [3.919, 10.568, 11.718], [6.109, 5.636, 7.638], [7.339, 0.576, 7.367], [0.618, 4.355, 9.413], [2.779, 5.827, 8.244], [5.842, 5.8, 6.051], [6.678, 1.872, 8.133], [9.803, 2.257, 7.811], [6.895, 0.259, 5.808], [4.923, 9.16, 9.349], [1.004, 5.269, 12.741], [0.97, 6.62, 11.881], [10.271, 7.116, 8.023], [10.006, 3.238, 6.492], [3.514, 1.563, 11.212], [3.11, 4.114, 10.346], [5.298, 10.439, 5.81], [6.113, 5.058, 10.12], [6.568, 3.624, 10.703], [10.113, 4.796, 6.938], [2.876, 5.554, 6.644], [8.895, 7.682, 8.682], [6.78, 2.399, 9.634], [8.046, 3.595, 11.393], [6.31, 9.934, 9.851], [9.428, 8.683, 11.389], [0.118, 9.644, 12.019], [8.03, 8.326, 7.477], [5.506, 9.933, 15.389], [1.516, 6.285, 6.059], [5.503, 10.498, 12.216], [1.435, 9.233, 12.944], [4.183, 9.732, 7.976], [7.972, 0.96, 11.452], [0.881, 2.665, 5.843], [4.234, 6.1, 5.92], [9.379, 8.786, 9.768], [2.735, 10.194, 12.79], [3.833, 9.467, 10.518], [2.075, 5.122, 9.569], [3.01, 3.944, 6.451], [10.464, 6.344, 6.599], [6.355, 4.455, 5.236], [4.367, 0.51, 7.014], [9.985, 5.208, 17.936], [10.138, 2.136, 10.365], [6.331, 6.278, 9.097], [2.219, 2.569, 6.762], [7.271, 3.165, 5.65], [0.314, 2.79, 9.04], [5.342, 7.577, 9.258], [9.401, 7.14, 5.593], [5.075, 1.674, 7.916], [0.193, 5.797, 20.548], [8.735, 11.043, 24.605], [3.862, 5.277, 17.715], [8.578, 10.701, 19.356], [5.234, 9.58, 23.212], [-0.127, 4.054, 19.46], [1.735, 1.803, 23.025], [1.735, 4.328, 23.213], [6.985, 1.837, 24.981], [8.918, 6.959, 20.909], [0.944, 3.511, 14.585], [0.068, 11.029, 21.027], [6.984, 8.461, 23.501], [3.483, 7.088, 24.973], [6.492, 2.095, 16.62], [3.731, 4.212, 19.365], [1.735, 11.045, 24.606], [3.486, 9.896, 25.033], [8.733, 1.797, 23.022], [5.222, 1.54, 20.909], [6.899, 10.803, 21.211], [3.685, 3.009, 21.333], [5.445, 2.913, 19.245], [3.282, 5.849, 20.487], [7.006, 9.411, 19.601], [3.485, 1.837, 24.976], [1.735, 9.578, 23.214], [2.742, 5.466, 14.773], [5.235, 7.054, 23.02], [1.724, 7.087, 20.872], [3.484, 3.212, 23.506], [8.734, 4.323, 23.217], [5.235, 5.797, 24.602], [6.982, 4.647, 25.031], [3.483, 8.464, 23.503], [8.73, 5.922, 16.659], [6.984, 9.895, 25.028], [5.057, 6.986, 20.904], [7.0, 7.921, 21.314], [-0.014, 4.644, 25.031], [6.962, 2.932, 21.3], [5.236, 11.046, 24.605], [8.736, 9.574, 23.213], [-0.018, 7.085, 24.981], [8.712, 1.462, 20.917], [1.709, 8.268, 19.303], [8.738, 7.047, 23.02], [1.738, 1.748, 20.921], [1.729, 7.052, 23.023], [3.485, 4.647, 25.031], [5.676, 5.228, 20.06], [4.26, 5.908, 15.929], [-0.016, 8.458, 23.507], [7.251, 7.142, 17.003], [5.39, 11.034, 17.101], [0.512, 2.523, 17.919], [-0.015, 9.894, 25.033], [6.984, 7.088, 24.973], [3.379, 10.644, 17.282], [1.734, 5.796, 24.604], [6.984, 3.21, 23.507], [-0.025, 8.249, 21.384], [3.405, 11.024, 20.953], [-0.015, 3.209, 23.505], [5.234, 4.33, 23.211], [9.651, 10.826, 14.587], [8.586, 2.853, 19.343], [1.657, 11.075, 19.036], [5.237, 1.804, 23.024], [8.735, 5.795, 24.605], [-0.018, 1.835, 24.977], [8.208, 5.184, 20.28], [0.921, 9.103, 14.483], [7.246, 4.502, 17.774], [8.089, 4.834, 15.146], [6.893, 2.576, 13.893], [10.185, 9.644, 17.118], [3.205, 2.739, 17.599], [-0.092, 9.557, 19.402], [3.458, 8.237, 21.406], [1.926, 1.546, 17.407], [4.577, 7.798, 16.787], [5.391, 4.324, 15.414], [9.984, 7.228, 15.761], [8.691, 8.102, 19.342], [10.254, 2.027, 14.699], [5.22, 8.246, 19.454], [8.06, 8.919, 15.204], [9.761, 2.332, 12.93], [6.939, 3.393, 15.377], [6.665, 9.557, 17.538], [5.766, 7.034, 14.728], [9.823, 9.036, 15.514], [3.443, 9.558, 19.35], [-0.143, 2.994, 21.34], [5.346, 10.858, 19.175], [6.138, 8.288, 15.963], [1.828, 3.522, 19.756], [5.322, 3.301, 11.674], [1.278, 1.272, 15.683], [7.03, 3.995, 19.475]]}, "run_times": ["melt and quench of 2 cells with the learned potential PET-MAD, 64 runs (173 atoms): 2,756 to 6,761 s each on 4 vCPUs (AMD EPYC, Intel Xeon).", "r²SCAN relaxation, 127 runs (173 atoms): 136 to 1,190 s each on 16 vCPUs (AMD EPYC, Intel Xeon).", "HSE06 single point, 4 runs (173 atoms): 491 to 932 s each on 16 vCPUs (AMD EPYC, Intel Xeon)."]}